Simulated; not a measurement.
{"formula": "Sr2PdGa3Sn4", "space_group": "P-4m2", "property": "optical response and colour of a metal", "method": {"name": "r²SCAN", "program": "dft", "known_error": "In our tests on 21 metals, its reflectance near 633 nm missed the measured one by 4 percentage points in the median, but by 19 to 28 in copper, TiN and AuAl₂, and in an earlier test by 38 in VN."}, "notes": ["The spectrum is that of independent particles, without local fields or spin–orbit coupling. The free electrons' damping isn't calculated, but taken as 0.1 eV. The transitions between bands are smeared by 0.1 eV, and their lifetimes, which would smooth peaks and dips, are left out.", "A reflectance is a flat surface's at normal incidence, and the colour is that of its mirror reflection in daylight. They and ε are means over polarisations. The film is free-standing and has that mean ε, and the sunlight is AM1.5G. The sphere is far smaller than the wavelength, and a value for a range is a mean over photon energy. The dip is the lowest clear local minimum from 390 to 750 nm, and its place is only rough.", "The lowest plasmon is taken as the first energy at which ε₁ rises through zero with an ε₂ under 2, or under 5 if that zero is sharp. The strongest peak of energy loss can lie far higher. Over 8 eV ε₁ often grazes zero, so the plasmon can be many eV wide, and another zero could have counted. Its energy hasn't been tested against measurement.", "The remaining notes are on the crystal's structure and ground state.", "r²SCAN puts grey tin, the reference for Sn, about 0.1 eV per atom too far below white tin, the metal (against the real difference in Mehl et al., arXiv:2010.07168). So a metal's formation energy can be about 0.1 eV too high for each Sn atom, as our fit to measured intermetallics also finds, with a wide scatter. That changes its energy above the hull only where elemental Sn is a competing phase."], "structure": {"cell": {"a": 4.84, "c": 10.822}, "sites": [["Sr", "2g", 0, 0.5, 0.2311], ["Pd", "1a", 0, 0, 0], ["Ga", "1b", 0.5, 0.5, 0], ["Ga", "2g", 0, 0.5, 0.6326], ["Sn", "1c", 0.5, 0.5, 0.5], ["Sn", "1d", 0, 0, 0.5], ["Sn", "2g", 0, 0.5, 0.879]], "relaxed_in": "r²SCAN", "starting_structure": "a calculated one from the Alexandria database"}, "values": {"unscreened_plasma_energy_of_free_electrons_eV": 4.39, "least_unscreened_plasma_energy_over_polarisations_eV": 1.57, "polarisation_of_plasmon_and_onset": "across c", "lowest_plasmon_eV": 12.24, "interband_onset_eV": null, "reflectance_percent": {"450 nm": 58, "550 nm": 56, "633 nm": 57, "650 nm": 57}, "permittivity_at_633_nm": {"ε1": -1.5, "ε2": 22}, "dip_in_reflectance": {"wavelength_nm": 510, "reflectance_percent": 56}, "interband_ε2": {"0.5 eV": 66, "0.75 eV": 38, "1 eV": 31, "1.25 eV": 21, "1.5 eV": 21, "2 eV": 22, "3 eV": 16, "5 eV": 5.8}, "plasmonic_quality_−ε1/ε2_at_633_nm": 0.07, "colour_CIELAB": {"L*": 80, "a*": 1, "b*": -1, "C*": 2}, "sunlight_absorbed_by_an_opaque_piece_percent": 37, "daylight_through_a_10_nm_film_percent": 21, "width_of_hyperbolic_range_eV": 0.0, "absorption_of_a_small_sphere_in_water_um2_per_um3": {"400 to 700 nm": 14, "700 to 1350 nm": 4.8}, "mean_interband_ε2_from_800_to_2500_nm": 32}, "ground_state": {"method": "r²SCAN", "program": "dft", "energy_above_hull_meV_per_atom": 104, "magnetic_order": "none"}, "notes_on_the_results": {"notes": ["The free electrons' plasma energy is 4.39 eV (5.3 across c and 1.6 along c). The plasmon is given for light polarised across c, where the crystal conducts best. With the transitions between bands, the lowest plasmon lies at 12.24 eV, where that polarisation's ε₁ rises through zero and ε₂, with the free electrons' part, is 0.38.", "For light polarised across c, the ε₂ of the transitions between bands is already over 1 at 0.3 eV, the lowest energy that is looked at, so no onset is given. A clear window, in which it stays under 1 just above the plasmon, is looked for only where the plasmon lies under 5 eV.", "At 633 nm, by axis, ε is −3.5 + 20i across c and 2.3 + 27i along c.", "The absorption of a small sphere of it in water has no strong, clear peak between 0.5 and 5 eV, but rises to 85 μm² per μm³ by 5 eV. The sphere's plasmon needs ε₁ near −3.5 and a small ε₂.", "From 0.3 eV, the lowest energy that is looked at, to 2.54 eV, ε₁ is negative for one polarisation and positive for another. But to count as hyperbolic it has to be larger in size than ε₂ in both, and no such range is 0.05 eV wide. Within that stretch it comes nearest at 0.92 eV, where ε is −40 + 42i across c and 19 + 25i along c."]}, "run_times": {"this_property": ["r²SCAN single point with independent-particle optics (10 atoms, 256 k-points, 128-point k-mesh for the optics, 155 bands, k·p interpolation between the k-points): 74 s on 4 vCPUs (AMD EPYC)."]}}